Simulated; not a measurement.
{"formula": "Rb2PaF7", "space_group": "C2/c", "property": "electric field gradients and quadrupole couplings", "method": {"name": "r²SCAN", "program": "dft", "known_error": "In our tests on 74 crystals, 83 quadrupole couplings of various elements lay typically 10% from the measured ones, and within 25% four times in five, though small ones can be far off."}, "notes": ["The gradients are for atoms at rest. Vzz is the tensor's principal value of largest size. A coupling is the size of eQVzz/h, for the isotope's tabulated quadrupole moment Q (Stone, IAEA, INDC(NDS)-0833, 2021). A site's number counts its element's sites in the structure's order. The gradients are calculated with harder PAW data than usual, which can change the gradients at elements other than Pa by about a tenth.", "Spin–orbit coupling is left out, which can move the gradients at and beside Pa. In our tests it moved some heavy elements' by next to nothing, and Bi's in Bi₂Se₃ by over half.", "The remaining notes are on the crystal's structure and ground state.", "Few compounds of Pa have been made, so a missing competing phase is likelier than usual.", "Where empty 5f levels set the gap, that in r²SCAN can be far narrower than a hybrid functional's, and we haven't tested it against measurement.", "With spin–orbit coupling a gap in r²SCAN is usually too narrow, so it needn't be nearer the real one than the gap without."], "caution": "Some of these results are doubtful; see the notes after them.", "values": {"sites": {"Rb": {"Vzz_1e21_V_per_m2": -2.57, "asymmetry": 0.91, "isotope": "87Rb", "quadrupole_coupling_size_MHz": 8.31, "highest_NQR_line_MHz": 4.69}, "Pa": {"Vzz_1e21_V_per_m2": 48.5, "asymmetry": 0.39, "Vzz_axis": "at 63° to its shortest bond (to F)"}, "F1": {"Vzz_1e21_V_per_m2": 4.33, "asymmetry": 0.35}, "F2": {"Vzz_1e21_V_per_m2": 4.44, "asymmetry": 0.68}, "F3": {"Vzz_1e21_V_per_m2": 3.72, "asymmetry": 0.31}, "F4": {"Vzz_1e21_V_per_m2": 3.81, "asymmetry": 0.68}}}, "structure": {"cell": {"a": 14.114, "b": 6.972, "c": 8.208, "beta": 124.75}, "sites": [["Rb", "8f", 0.1723, 0.0093, 0.112], ["Pa", "4e", 0, 0.4733, 0.25], ["F", "4e", 0, 0.1563, 0.25], ["F", "8f", 0.073, 0.3712, 0.0798], ["F", "8f", 0.1102, 0.2864, 0.7911], ["F", "8f", 0.1713, 0.3821, 0.4872]], "relaxed_in": "r²SCAN", "starting_structure": "a measured one from the Crystallography Open Database"}, "ground_state": {"method": "r²SCAN", "program": "dft", "energy_above_hull_meV_per_atom": 0, "magnetic_order": "none"}, "notes_on_the_results": {"notes": ["Where the asymmetry is near 1, Vzz's sign and axis say little."]}, "run_times": {"this_property": ["r²SCAN single point with electric field gradients (20 atoms, 135 k-points, 800 eV cutoff): 27 s on 16 vCPUs (AMD EPYC)."]}}